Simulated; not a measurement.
{"material": "amorphous B₄₅Si₃₂Zr₂₃ oxynitride with 20% N", "family": "silicate glasses and oxynitrides", "design": {"base": "B", "second": "Si", "second_percent": 32, "third": "Zr", "third_percent": 23, "fourth": null, "fourth_percent": 0, "nitrogen": 20}, "nominal_atomic_percent": {"B": 17.22, "N": 12.35, "O": 49.39, "Si": 12.24, "Zr": 8.8}, "method": "One cell of this glass, which learned potentials quenched from the melt and DFT then relaxed. One cell's values scatter about the glass's. Springs kept the hot anions from pairing. So fast a quench leaves more disorder than a real glass has, and the composition may really crystallise or unmix. VASP then calculated the cells in r²SCAN+rVV10 at one k-point, without spin. A cell counts as relaxed if no force is over 0.15 eV/Å. A learned potential proposes how the ions follow a strain or a field, and directions in which it slides are pinned. That can leave one cell's modulus a fifth too high. The moduli are Voigt's averages, an upper bound. Neighbours are counted within 1.32 times the cation's usual distance to its three nearest anions, and their means are over the cations. The mean bond length averages each kind of bond's median. The formation energy is from the elements' crystals and molecules, whose runs had their own cutoff and k-meshes, with no correction. The electrons' responses are plain r²SCAN's. The spectrum is of independent electrons on a finer mesh, with the empty bands raised by HSE06's shift. Tauc's line is fitted where α is 30,000 to 200,000 per cm, and no gap is given where it ends well below the cells' lowest transitions. The index is at 633 nm, from ε∞ in a finite field, with that spectrum's dispersion.", "check_against_measurements": {"summary": "Against measurements on dense films and bulk glasses of oxides and oxynitrides, this method's mean error, and its root-mean-square error in a change, were: density 1% low and 5% (45 cases); Young's modulus 18% low and 21% (29 cases); index 1% high and 3% (34 cases); dielectric constant κ 3% low and 37% (76 cases); Tauc gap 13% low and 23% (31 cases, and 1 with no value). Over amorphous materials of all sorts, they were 1% high and 2% for 50 bond lengths, and 1% high and 13% for 53 coordination numbers. No formation energy or thermal conductivity was compared.", "properties": {"density": {"bar": "met", "least_change_taken_as_resolved": "12%"}, "Young's modulus": {"bar": "missed, with an error in a change of 21% (23% among films), against a bar of 11% and 64% for predicting no change", "least_change_taken_as_resolved": "26%"}, "refractive index": {"bar": "missed, with an error in a change of 4.1% among films, against a bar of 3.5% and 19% for predicting no change", "least_change_taken_as_resolved": "7%"}, "dielectric constant κ": {"bar": "missed, with an error in a change of 37% (45% among films), against a bar of 15% and 90% for predicting no change", "least_change_taken_as_resolved": "57%"}, "Tauc gap": {"bar": "missed, with an error in a change of 23%, against a bar of 9% and 39% for predicting no change", "least_change_taken_as_resolved": "26%"}, "mean bond length": {"bar": "missed, with an error in a change of 2.7% among films, against a bar of 2% and 22% for predicting no change", "least_change_taken_as_resolved": "4%"}, "mean coordination number": {"bar": "missed, with an error in a change of 13% (15% among films), against a bar of 10% and 69% for predicting no change", "least_change_taken_as_resolved": "17%"}}}, "atoms_in_the_cell": {"B": 17, "N": 13, "O": 50, "Si": 13, "Zr": 9}, "density_g_per_cm3": 3.112, "youngs_modulus_gpa": 78.45, "mean_coordination": 3.949, "mean_bond_length_angstrom": 1.738, "formation_energy_ev_per_atom": -2.514, "static_dielectric_constant": 8.145, "refractive_index": 1.793, "tauc_gap_ev": 3.946, "bulk_modulus_gpa": 60.912, "shear_modulus_gpa": 30.517, "electronic_dielectric_constant": 3.127, "hse06_gap_between_levels_at_gamma_ev": 4.114, "failures": [], "structure_from_the_learned_potential": {"cubic_cell_side_angstrom": 10.772, "positions_angstrom": {"B": [[9.831, 2.36, 9.204], [6.857, 1.12, 2.205], [8.707, 7.505, 10.574], [3.557, 3.874, 8.574], [6.16, 0.944, 9.207], [10.383, 6.893, 8.768], [2.126, 9.882, 9.568], [10.682, 2.831, 6.961], [8.397, 6.799, 4.737], [0.537, 2.077, 2.579], [5.116, 7.284, 0.805], [2.574, 0.677, 1.57], [8.327, 3.222, 7.597], [8.242, 5.064, 3.207], [9.257, 9.12, 5.238], [3.863, 3.68, 6.208], [5.804, 3.127, 7.911]], "N": [[6.997, 3.708, 7.307], [0.164, 2.264, 8.267], [5.719, 8.405, 1.496], [4.099, 5.33, 3.142], [10.001, 7.595, 9.945], [3.603, 2.606, 5.309], [8.643, 8.077, 1.135], [8.245, 5.934, 5.894], [2.845, 2.729, 9.153], [4.508, 3.63, 7.476], [9.464, 3.612, 6.792], [9.083, 8.032, 4.541], [1.389, 5.806, 3.782]], "O": [[3.992, 7.657, 0.036], [1.535, 8.486, 5.388], [4.183, 7.213, 5.2], [0.468, 9.205, 2.459], [5.809, 2.245, 8.965], [3.244, 10.343, 2.008], [9.452, 4.705, 3.762], [9.115, 10.256, 5.805], [7.652, 1.75, 1.267], [9.998, 1.86, 2.313], [2.305, 1.022, 7.116], [7.693, 8.458, 7.508], [7.155, 10.623, 2.632], [4.889, 9.263, 6.725], [2.933, 7.799, 2.817], [6.481, 8.68, 4.816], [6.229, 6.279, 7.656], [5.562, 6.013, 0.847], [5.579, 8.41, 9.008], [7.771, 6.375, 3.535], [7.577, 7.069, 9.891], [1.662, 8.871, 10.324], [4.147, 9.746, 4.298], [6.04, 0.735, 5.502], [2.246, 5.941, 1.099], [1.448, 0.269, 9.437], [2.26, 0.601, 4.543], [3.248, 7.499, 7.831], [0.906, 3.139, 3.331], [5.743, 0.284, 10.338], [9.525, 5.989, 8.187], [3.329, 4.987, 5.854], [5.828, 5.083, 5.231], [1.902, 3.378, 0.811], [5.717, 1.792, 2.702], [6.858, 0.28, 8.239], [7.426, 4.29, 2.493], [8.551, 2.463, 8.712], [3.201, 1.17, 0.467], [0.875, 7.122, 8.165], [9.951, 2.398, 10.56], [4.54, 3.392, 0.511], [10.687, 4.855, 1.652], [0.804, 2.677, 5.919], [3.415, 5.109, 9.088], [0.238, 5.652, 6.066], [3.469, 9.806, 9.079], [1.441, 1.117, 2.129], [0.902, 5.254, 9.914], [9.524, 10.767, 0.419]], "Si": [[4.399, 5.639, 4.751], [9.23, 1.483, 0.938], [2.618, 6.227, 2.722], [4.262, 8.695, 8.122], [6.807, 5.253, 6.526], [6.89, 7.509, 8.512], [9.607, 5.313, 6.707], [1.125, 4.777, 0.631], [4.927, 8.664, 5.165], [0.244, 4.675, 3.277], [2.141, 1.758, 5.66], [1.729, 1.595, 8.511], [3.169, 2.745, 0.033]], "Zr": [[4.614, 1.035, 4.299], [2.015, 9.368, 3.642], [1.82, 6.753, 6.138], [7.435, 8.616, 2.638], [10.453, 9.072, 0.664], [4.593, 9.706, 0.427], [5.514, 4.385, 1.897], [7.138, 10.146, 6.567], [2.345, 6.702, 9.677]]}}, "structure_relaxed_by_dft": {"cubic_cell_side_angstrom": 10.787, "positions_angstrom": {"B": [[9.854, 2.353, 9.213], [6.876, 1.105, 2.187], [8.729, 7.49, 10.583], [3.58, 3.885, 8.591], [6.16, 0.941, 9.231], [10.408, 6.874, 8.793], [2.14, 9.899, 9.58], [10.707, 2.846, 6.975], [8.403, 6.799, 4.76], [0.52, 2.089, 2.588], [5.126, 7.286, 0.807], [2.564, 0.69, 1.579], [8.339, 3.211, 7.609], [8.235, 5.093, 3.208], [9.288, 9.104, 5.243], [3.873, 3.69, 6.207], [5.807, 3.107, 7.916]], "N": [[7.004, 3.691, 7.311], [0.173, 2.263, 8.277], [5.731, 8.41, 1.494], [4.092, 5.372, 3.151], [10.025, 7.574, 9.968], [3.617, 2.625, 5.293], [8.671, 8.076, 1.131], [8.24, 5.923, 5.905], [2.851, 2.751, 9.173], [4.513, 3.616, 7.475], [9.481, 3.614, 6.812], [9.143, 7.992, 4.577], [1.376, 5.84, 3.762]], "O": [[3.996, 7.667, 0.047], [1.541, 8.501, 5.402], [4.186, 7.238, 5.213], [0.455, 9.244, 2.474], [5.812, 2.244, 8.988], [3.23, 10.36, 2.016], [9.457, 4.768, 3.762], [9.118, 10.252, 5.79], [7.666, 1.737, 1.246], [9.999, 1.838, 2.313], [2.33, 1.044, 7.125], [7.699, 8.462, 7.526], [7.176, 10.615, 2.611], [4.901, 9.282, 6.738], [2.941, 7.833, 2.816], [6.499, 8.692, 4.837], [6.228, 6.272, 7.67], [5.578, 6.013, 0.839], [5.585, 8.405, 9.026], [7.74, 6.398, 3.551], [7.591, 7.068, 9.9], [1.672, 8.877, 10.323], [4.147, 9.769, 4.314], [6.048, 0.716, 5.503], [2.243, 5.966, 1.093], [1.472, 0.28, 9.455], [2.239, 0.61, 4.554], [3.255, 7.521, 7.844], [0.867, 3.166, 3.333], [5.751, 0.282, 10.373], [9.547, 5.978, 8.201], [3.308, 5.009, 5.87], [5.807, 5.085, 5.248], [1.892, 3.399, 0.82], [5.738, 1.765, 2.699], [6.846, 0.27, 8.254], [7.437, 4.296, 2.495], [8.568, 2.437, 8.717], [3.195, 1.194, 0.48], [0.89, 7.111, 8.183], [9.972, 2.403, 10.573], [4.529, 3.415, 0.539], [10.686, 4.885, 1.637], [0.834, 2.717, 5.941], [3.469, 5.124, 9.114], [0.23, 5.665, 6.063], [3.487, 9.821, 9.093], [1.444, 1.149, 2.145], [0.919, 5.26, 9.911], [9.542, 10.773, 0.39]], "Si": [[4.386, 5.661, 4.767], [9.247, 1.474, 0.924], [2.613, 6.26, 2.722], [4.277, 8.712, 8.136], [6.805, 5.24, 6.539], [6.894, 7.501, 8.526], [9.616, 5.316, 6.712], [1.119, 4.798, 0.626], [4.938, 8.688, 5.175], [0.23, 4.713, 3.267], [2.158, 1.78, 5.665], [1.747, 1.608, 8.525], [3.165, 2.768, 0.045]], "Zr": [[4.626, 1.033, 4.295], [2.006, 9.394, 3.657], [1.813, 6.767, 6.172], [7.456, 8.604, 2.631], [10.476, 9.077, 0.663], [4.6, 9.717, 0.44], [5.512, 4.414, 1.919], [7.158, 10.156, 6.579], [2.375, 6.701, 9.688]]}}, "run_times": ["melt and quench on the learned potential PET-MAD-S 1.6 (with VASP's single points, to correct its pressure), 6 runs (97 to 102 atoms): 5,375 to 7,012 s each on 4 vCPUs (AMD EPYC).", "r²SCAN+rVV10 relaxation in VASP, 6 runs (97 to 102 atoms): 197 to 880 s each on 16 vCPUs (AMD EPYC, Intel Xeon).", "r²SCAN response to a field in VASP, 4 runs (97 to 102 atoms): 792 to 2,006 s each on 16 vCPUs (AMD EPYC, Intel Xeon).", "r²SCAN+rVV10 force constants in VASP, 4 runs (97 to 102 atoms): 418 to 543 s each on 16 vCPUs (AMD EPYC, Intel Xeon).", "r²SCAN+rVV10 elastic constants in VASP, 4 runs (97 to 102 atoms): 931 to 1,855 s each on 16 vCPUs (AMD EPYC).", "HSE06 levels in VASP, 4 runs (97 to 102 atoms): 125 to 190 s each on 16 vCPUs (AMD EPYC).", "r²SCAN optical spectrum in VASP, 4 runs (97 to 102 atoms): 391 to 637 s each on 16 vCPUs (AMD EPYC, Intel Xeon).", "r²SCAN response to a field in VASP (again, by damped steps, as the Born charges had missed their sum rule) (99 atoms): 1,594 s on 16 vCPUs (AMD EPYC).", "r²SCAN+rVV10 elastic constants in VASP, with no result, 2 runs: 604 to 648 s each on 16 vCPUs (Intel Xeon)."]}